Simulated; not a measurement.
{"step": "Al(CH3)2(Cp)* → Al(CH3)(Cp)* + CH3*", "abbreviations": {"Cp": "cyclopentadienyl, C5H5"}, "face": "NiAl(110)", "about": "Part of a network of reactions for the thermal atomic layer deposition of NiAl on itself. The slab was cut from the crystal at rev-vdW-DF2's lattice (a = 2.881 Å), and is 6.2 Å thick, with its lowest 50% of atoms held and Al and Ni outermost. In rev-vdW-DF2 it had the lowest surface energy of 8 endings of 5 low-index faces that aren't polar, each in its smallest cell, at chemical potentials midway between those of the film's equilibria with its two neighbouring solids. In rev-vdW-DF2's tests of this slab with Cl, CO and an adatom, a finer k-mesh than the energies' moved an energy of adsorption by up to 0.02 eV (1.2%), a wider cell (where the site was the same) by 0.01 eV (1.1%), and more held layers by 0.04 eV (2.9%), where the percentages are of those energies' mean size.", "method": "Plane-wave PAW DFT in our DFT code. rev-vdW-DF2 made the structures and vibrations, from starts that learned potentials proposed, and r²SCAN+rVV10, optB88-vdW and RPBE are single points on those structures. optB88-vdW is close kin to rev-vdW-DF2, so their agreement shows little, and RPBE has no dispersion, so it binds large fragments too weakly. A star marks what is adsorbed. Each fragment is alone in its cell on a clean face, where a film that grows is crowded and rough. Energies are electronic, with no zero-point energy unless they say so. The slab is Al32Ni32, with its lowest 32 atoms held, in a cell of 0.94 nm² by 22.5 Å, with a dipole correction. Its k-mesh is 2×2 shifted for structures and 3×3 for energies, which are extrapolated from a Gaussian smearing of 0.2 eV. Each energy had a search for lower electronic states. rev-vdW-DF2's also tested for a magnet, and the other methods have spin only where it found one. Wavenumbers are with the slab held still, so by the reduced mass the stretch of a bond to one of its atoms is too low, by up to about half where that atom is much the lighter. Reactants and products are each at their lowest found, and apart, from runs that aren't among those timed here. Free molecules and solids were relaxed in rev-vdW-DF2 too, in cells and meshes of their own, and each method has one cutoff for them and the slab. Atoms count as bonded within 1.22 times the sum of their covalent radii plus 0.1 Å, and hollows of different stacking aren't told apart.", "search": "The learned potential PET-MAD began 18 scans and 40 guesses with the bonds half made, and refined the lowest, which it also tried at 24 other places. Another learned potential climbed from 32 copies of the lowest tops. DFT tried 3 of the lowest paths, and a lower one may exist. Moves between sites and conformers are taken to be faster than the step. One calculator jumped between all these structures, which is the likely cause of any warning on its trajectory's energy.", "known_errors": ["Against 15 barriers of small molecules on Ru, Rh, Ir and NiAl, derived from measurements (three are those of functionals that match molecular beams, one of them RPBE), the mean absolute error was 0.41 eV (46% of the mean size) in rev-vdW-DF2, 0.50 (55%) in r²SCAN+rVV10, 0.35 (39%) in optB88-vdW and 0.16 (18%) in RPBE. On average rev-vdW-DF2 put the 7 from the gas 0.56 eV (77%) too low, the 5 splittings on the surface 0.29 eV (31%) too low and the 3 recombinations 0.28 eV (22%) too high. In rev-vdW-DF2, 29 differences between them of over 0.2 eV (0.87 on average) were 58% off, and 86% had the right sign. So rev-vdW-DF2 missed our pass mark (0.2 eV and 25%, with differences under 50% off and 85% right in sign). RPBE met it. Trends between faces are barely tested. No measured case had a halogen, a precursor or a large ligand, or was on Mo or a silicide.", "In all 26 whole reactions that were checked against tabulated enthalpies (of metal halides, carbonyls and RuO₄), all four methods put the way from the gaseous precursor to the film too far uphill, by a mean 1.6 to 1.9 eV a molecule (47% to 57% of the mean size). Their spread doesn't show this error, and how it's shared among the steps is unknown.", "A random 162 steps were searched again on PET-MAD alone, about three times as hard and from another seed. In rev-vdW-DF2 its top was over 0.1 eV lower (about 14% of a typical barrier) in 24, and that much higher in 11. Only 10 of the lower ones were converged saddles that lead to the products, and those were at most 0.5 eV lower.", "As a test of the program alone, VASP made r²SCAN+rVV10 single points on the same structures for 1099 steps of smaller fragments without spin. Its barriers differed from our DFT code's by a mean 0.004 eV (0.6% of their mean size), and by at most 0.03."], "outcome": "The top is a saddle that was converged on DFT's forces, with a negative curvature along its mode. DFT relaxations from its two sides gave the structures before and after it. Those could stop at 0.05 eV/Å, so either may be a shelf and no true minimum.", "top_above_the_reactants_eV": {"rev-vdW-DF2": 0.38, "r²SCAN+rVV10": 0.63, "optB88-vdW": 0.16, "RPBE": 0.04, "range": "0.59 eV, 195% of their mean size (0.47 eV without RPBE)"}, "top_above_the_free_molecule_eV": {"rev-vdW-DF2": -0.88, "r²SCAN+rVV10": -1.01, "optB88-vdW": -0.95, "RPBE": 0.51, "range": "1.52 eV, 181% of their mean size (0.13 eV without RPBE)", "signs": "differ, but only by RPBE's"}, "reaction_energy_eV": {"rev-vdW-DF2": 0.23, "r²SCAN+rVV10": 0.3, "optB88-vdW": 0.16, "RPBE": -0.08, "range": "0.38 eV, 197% of their mean size (0.14 eV without RPBE)", "signs": "differ, but only by RPBE's"}, "rates": {"about": "By transition-state theory, at kT/h over the highest in free energy of the top and the two sides, with no tunnelling, diffusion or count of equivalent paths. Where two fragments meet, a constant is per site, and is to be multiplied by both coverages. The adsorbate's atoms vibrate harmonically on a rigid slab, with imaginary modes and those under 50 cm⁻¹ raised to that, which understates the entropy of what is loosely bound.", "°C": [200, 300, 400], "forward": {"rev-vdW-DF2_zero_point_change_to_the_top_eV": 0.02, "rev-vdW-DF2_prefactor_over_the_top_at_300_°C_per_s": "2.3e+13", "log10_rate_constant_per_s": {"rev-vdW-DF2": [9.0, 9.8, 10.3], "r²SCAN+rVV10": [6.4, 7.6, 8.5], "optB88-vdW": [11.3, 11.7, 12.0], "RPBE": [12.6, 12.8, 12.9], "range": [6.2, 5.2, 4.4], "range_without_RPBE": [4.9, 4.1, 3.5]}}, "backward": {"rev-vdW-DF2_zero_point_change_to_the_top_eV": 0.03, "rev-vdW-DF2_prefactor_over_the_top_at_300_°C_per_s": "1.7e+12", "log10_rate_constant_per_s": {"rev-vdW-DF2": [10.4, 10.7, 10.9], "r²SCAN+rVV10": [8.4, 9.1, 9.6], "optB88-vdW": [11.9, 12.0, 12.0], "RPBE": [10.7, 11.0, 11.1], "range": [3.5, 2.9, 2.4], "range_without_RPBE": [3.5, 2.9, 2.4]}}, "from_the_gas": {"about": "Of an ideal gas that is trapped at every collision, and then either leaves or takes this step, on 15 sites a nm².", "collisions_per_site_and_s_at_10_Pa": [7300.0, 6600.0, 6100.0], "log10_chance_per_collision": {"rev-vdW-DF2": [0.0, 0.0, -0.1], "r²SCAN+rVV10": [0.0, 0.0, 0.0], "optB88-vdW": [0.0, 0.0, 0.0], "RPBE": [-11.8, -10.7, -9.9], "range": [11.8, 10.7, 9.9], "range_without_RPBE": [0.0, 0.0, 0.1]}}}, "in_rev-vdW-DF2": {"apart": {"Al(CH3)2(Cp)*": "Al to 2 Al and 2 Ni; C to 1 Ni (×2); C to 1 Al; C to 1 Al and 1 Ni (×2)", "Al(CH3)(Cp)*": "Al to 2 Al and 2 Ni", "CH3*": "C to 1 Al and 2 Ni"}, "along_the_path": {"before": {"eV_against_the_top_on_the_structures_mesh": -0.06, "parting_Al1–C2_Å": 2.14, "bonded": "Al to 2 Al and 1 Ni; C to 1 Al"}, "top": {"eV_against_the_top_on_the_structures_mesh": 0.0, "parting_Al1–C2_Å": 2.62, "bonded": "Al to 2 Al and 1 Ni; C to 1 Al"}, "after": {"eV_against_the_top_on_the_structures_mesh": -0.09, "parting_Al1–C2_Å": 3.66, "bonded": "Al to 2 Al and 2 Ni; C to 1 Al"}}, "at_the_top": {"bonds_to_the_slab_Å": {"Al1–Ni(s)": [2.33], "Al1–Al(s)": [2.95, 3.02], "C2–Al(s)": [2.09]}, "own_bonds_Å": {"Al1–C6": 1.99, "C10–C12": 1.4, "Al1–C14": 2.1, "C12–C14": 1.44, "C14–C16": 1.46, "C10–C18": 1.44, "C16–C18": 1.39}, "bader_charge_e": -0.15, "bader_charges_e": {"Al1": 2.02, "C2": -0.75, "C6": -0.71, "C10": -0.18, "C12": -0.08, "C14": -0.47, "C16": -0.12, "C18": -0.06}, "work_function_eV": {"clean": 4.89, "with_it": 4.39}, "d_band_centre_of_the_bonded_atoms_when_clean_eV": -1.53, "largest_move_of_a_slab_atom_Å": 0.33, "wavenumbers_cm-1": "100i 38 58 72 97 105 117 141 156 164 175 185 200 240 370 387 520 581 585 611 614 636 643 715 754 761 818 821 853 873 970 997 1041 1056 1104 1150 1174 1234 1313 1367 1374 1390 1397 1401 1407 1457 2896 2905 2951 2977 2982 2999 3052 3086 3112 3120 3129", "structure_Å": "Al1 0.00 0.00 2.12; C2 -0.42 2.57 2.39; H3 -0.98 1.91 3.09; H4 0.58 2.78 2.81; H5 -0.99 3.51 2.42; C6 -1.60 -0.59 3.14; H7 -2.55 -0.13 2.81; H8 -1.49 -0.37 4.22; H9 -1.72 -1.68 3.03; C10 3.58 -0.38 2.69; H11 4.61 -0.27 2.35; C12 2.73 0.67 3.06; H13 2.95 1.73 2.98; C14 1.52 0.10 3.57; H15 0.91 0.62 4.32; C16 1.71 -1.35 3.57; H17 1.00 -2.08 3.96; C18 2.94 -1.62 3.01; H19 3.36 -2.61 2.84; Al(s) -0.38 2.31 0.33; Al(s) -2.07 -0.03 -0.08; Ni(s) 0.45 -0.06 -0.17"}}, "notes": ["In RPBE the reactant lies above the free molecule at this structure, so that method's rates here mean little.", "No barrier was sought between the gas and its adsorbed state."], "doubts": ["Some of these results are doubtful; see the notes after them."], "notes_on_the_results": {"doubts": ["Al(CH3)2(Cp)* has a ring that lies on the slab, and holds its Al by only one carbon, so it's well on the way to splitting."]}, "run_times": ["a search for a fragment's poses with the learned potential PET-MAD (83 atoms): 296 s on 16 vCPUs (AMD EPYC).", "a search for a step's saddles with the learned potential PET-MAD (83 atoms): 966 s on 16 vCPUs (AMD EPYC).", "rev-vdW-DF2 search for a saddle and its ends in our DFT code, with the learned potential PET-MAD choosing the steps, 2 runs (83 atoms): 288 to 473 s each on 16 vCPUs (AMD EPYC).", "rev-vdW-DF2 relaxation of a slab in our DFT code (64 atoms): 23 s on 16 vCPUs (AMD EPYC).", "rev-vdW-DF2 single point on a slab in our DFT code, with a search for lower electronic states, 3 runs (64 to 83 atoms): 11 to 215 s each on 16 vCPUs (AMD EPYC).", "r²SCAN+rVV10 single point on a slab in our DFT code, with a search for lower electronic states, 2 runs (64 to 83 atoms): 71 to 124 s each on 16 vCPUs (AMD EPYC).", "optB88-vdW single point on a slab in our DFT code, with a search for lower electronic states, 2 runs (64 to 83 atoms): 18 to 38 s each on 16 vCPUs (AMD EPYC).", "RPBE single point on a slab in our DFT code, with a search for lower electronic states, 2 runs (64 to 83 atoms): 17 to 36 s each on 16 vCPUs (AMD EPYC).", "searches for saddles and their ends with a learned potential, and not DFT (83 atoms): 8 s on one shared H100.", "rev-vdW-DF2 force constants of an adsorbate by finite differences in our DFT code, 4 runs (83 atoms): 322 to 394 s each on 16 vCPUs (AMD EPYC)."]}